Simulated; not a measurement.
{"formula": "EuGd(PO4)2", "space_group": "I-4m2", "property": "electric field gradients and quadrupole couplings", "method": {"name": "r²SCAN", "program": "dft", "known_error": "In our tests on 74 crystals, none a known magnet or with a U, 83 quadrupole couplings lay typically 10% from the measured ones, but small ones can be far off, and in four salts with nearly degenerate d orbitals Fe's Mössbauer splittings were mostly 1.6 to 3 times too large."}, "notes": ["The gradients are for atoms at rest. Vzz is the tensor's principal value of largest size. A coupling is the size of eQVzz/h, for the isotope's tabulated quadrupole moment Q (Stone, IAEA, INDC(NDS)-0833, 2021). A site's number counts its element's sites in the structure's order.", "Spin–orbit coupling is left out, which can move the gradients at and beside Eu and Gd. In our tests it moved some heavy elements' by next to nothing, and Bi's in Bi₂Se₃ by over half.", "The gradient at Gd is less sure than the known error says: in our tests on three metals, Gd's was 0.4 to 1.6 times the measured one.", "The remaining notes are on the crystal's structure and ground state.", "r²SCAN puts Eu's filled 4f levels too high, which narrows the gap of a compound of divalent Eu or closes it, and its volume can be 5% too small. It also binds trivalent Eu too weakly, by about 0.6 eV for each Eu atom beyond its usual error, in our test against measurement.", "Beside the open 4f shell of trivalent Ce, Eu or Yb, the gap in r²SCAN usually opens at the 4f levels, and was 4 to 8 times too narrow in our tests on five oxides.", "r²SCAN can choose the wrong magnetic order, or give one to a crystal that really has none."], "caution": "Some of these results are doubtful; see the notes after them.", "structure": {"cell": {"a": 7.013, "c": 6.115}, "sites": [["Eu", "2a", 0, 0, 0], ["Gd", "2c", 0, 0.5, 0.25], ["P", "2b", 0, 0, 0.5], ["P", "2d", 0, 0.5, 0.75], ["O", "8i", 0.1731, 0, 0.6557], ["O", "8i", 0.3277, 0, 0.0934]], "relaxed_in": "r²SCAN", "starting_structure": "a calculated one, made by putting other elements into a structure from the Materials Project or the Crystallography Open Database and relaxing it with the learned potential PET-OMat"}, "values": {"sites": {"Eu": {"Vzz_1e21_V_per_m2": null}, "Gd": {"Vzz_1e21_V_per_m2": -8.46, "asymmetry": 0.18, "isotope": "155Gd", "quadrupole_coupling_size_MHz": 260, "highest_NQR_line_MHz": 131}, "P1": {"Vzz_1e21_V_per_m2": -0.8, "asymmetry": 0.97}, "P2": {"Vzz_1e21_V_per_m2": -0.99, "asymmetry": 0.08}, "O1": {"Vzz_1e21_V_per_m2": 8.94, "asymmetry": 0.08, "Vzz_axis": "towards a neighbouring P", "isotope": "17O", "quadrupole_coupling_size_MHz": 5.54, "highest_NQR_line_MHz": 1.66}, "O2": {"Vzz_1e21_V_per_m2": 8.73, "asymmetry": 0.18, "Vzz_axis": "towards a neighbouring P", "isotope": "17O", "quadrupole_coupling_size_MHz": 5.41, "highest_NQR_line_MHz": 1.61}}}, "ground_state": {"method": "r²SCAN", "program": "dft", "energy_above_hull_meV_per_atom": 3, "magnetic_order": "ferromagnetic", "kind_of_order_is_decided_in_this_method": false}, "notes_on_the_results": {"notes": ["In 10²¹ V/m², Vzz comes out as +4.54 (asymmetry 0.57) at Eu. That isn't given as a value, since the f shell isn't half full, and this calculation can't be relied on for which of its orbitals are filled.", "The gradients are those of the magnetic state, whose order, uneven filling of the orbitals or slight distortion can give a site a gradient or an asymmetry that the structure's symmetry forbids. Where it makes a site's atoms differ, the largest is given. Vzz runs from +8.65 to +8.94 at O1. An NQR line leaves out the hyperfine field of that order, which would split it.", "Where the asymmetry is near 1, Vzz's sign and axis say little.", "The remaining notes are on the crystal's structure and ground state.", "Its Eu has a moment of about 6 μB, which marks it as trivalent, or nearly so. The real trivalent ion has no moment in its ground state, since its orbital moment, which is left out here, cancels its spin. r²SCAN also puts its one empty majority-spin 4f level at or just above the Fermi level, which closes any real gap or makes it far too narrow.", "The magnetic order is undecided, since the lowest states are too close to rank with confidence.", "A distortion to a lower symmetry shifts atoms by up to 0.02 Å, which is averaged out in the structure that is given."]}, "run_times": {"this_property": ["r²SCAN single point with electric field gradients, 2 runs (24 atoms, 128 k-points, spin-polarised): 5.5 to 8.7 min each on 16 vCPUs.", "r²SCAN single point (24 atoms, 128 k-points, spin-polarised): 12 min on 16 vCPUs (Intel Xeon).", "Together these used 6.9 vCPU-hours."]}}